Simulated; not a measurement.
{"formula": "CsLiSnAs2", "space_group": "C2/m", "property": "relaxed structure and formation energy", "method": {"name": "r²SCAN+rVV10", "program": "dft"}, "notes": ["A learned potential took the relaxation's first steps, and DFT finished it. No distortion of lower symmetry was looked for, except any that an order of spins or orbitals brings, so the crystal may be unstable against one.", "The values with spin–orbit coupling rest on a further run, with no atom moved. All the others leave it out.", "The hull is built from a list of measured and predicted phases of these elements, in the same method. Most of those were relaxed by a learned potential and then loosely by DFT, which in a few left the potential's cell as it was.", "A label such as As1 counts that element's sites, in the structure's order."], "caution": "Some of these results are doubtful; see the notes after them.", "values": {"formation_energy_eV_per_atom": -0.564, "energy_above_hull_meV_per_atom": 39, "cohesive_energy_eV_per_atom": 2.96, "band_gap_eV": 0.33, "gap_is_direct": false, "least_direct_gap_eV": 0.44, "density_g_per_cm3": 4.45, "volume_Å3_per_atom": 30.45, "magnetic_order": "none", "formation_energy_with_spin_orbit_eV_per_atom": -0.563, "band_gap_with_spin_orbit_eV": 0.33, "least_direct_gap_with_spin_orbit_eV": 0.4, "dimensions_of_bonding": 3, "is_polar": false, "nearest_neighbours_Å": {"Li–As": 2.54, "Sn–As": 2.61, "Cs–As": 3.63}, "neighbours": {"Cs": "6 As at 3.63 to 3.85 Å [distorted CsAs₆ trigonal prism]", "Li": "4 As (2 at 2.54, 1 at 2.63 and 1 at 2.76 Å) and 2 Sn at 3.06 Å [LiAs₄ tetrahedron, angles 103 to 117°]", "Sn": "4 As (1 at 2.61, 1 at 2.66 and 2 at 2.67 Å) and 2 Li at 3.06 Å [SnAs₄ tetrahedron, angles 97 to 117°]", "As1": "2 Sn at 2.67 Å, 1 Li at 2.76 Å and 4 Cs (1 at 3.70, 2 at 3.81 and 1 at 3.85 Å)", "As2": "3 Li (2 at 2.54 and 1 at 2.63 Å), 2 Sn at 2.61 and 2.66 Å and 2 Cs at 3.63 Å"}, "shortest_distances_of_other_pairs_Å": {"Li–Li": 3.21, "Sn–Sn": 3.48}, "lowest_mixture_of_other_formulas": [{"formula": "Cs2SnAs2", "space_group": "Ibam", "share_of_atoms": 0.343, "formation_energy_eV_per_atom": -0.598, "structure_is_from": "the Materials Project"}, {"formula": "Li11SnAs5", "space_group": "Cm", "share_of_atoms": 0.309, "formation_energy_eV_per_atom": -0.733, "structure_is_by_analogy": true}, {"formula": "CsSn3As3", "space_group": "Pnma", "share_of_atoms": 0.264, "formation_energy_eV_per_atom": -0.349, "structure_is_by_analogy": true}, {"formula": "Cs3As7", "space_group": "Pbca", "share_of_atoms": 0.084, "formation_energy_eV_per_atom": -0.496, "structure_is_from": "the Materials Project"}], "energy_above_that_mixture_meV_per_atom": 1}, "structure": {"cell": {"a": 13.927, "b": 4.265, "c": 10.386, "beta": 99.15}, "sites": [["Cs", "4i", 0.1468, 0, 0.1618], ["Li", "4i", 0.1839, 0, 0.5613], ["Sn", "4i", 0.4431, 0, 0.338], ["As", "4i", 0.1238, 0, 0.8023], ["As", "4i", 0.3726, 0, 0.561]], "relaxed_in": "r²SCAN+rVV10", "before_relaxation": {"source": "a calculated one from the Alexandria database", "space_group": "C2/m", "cell": {"a": 14.121, "b": 4.36, "c": 10.526, "beta": 99.18}, "sites": [["Cs", "4i", 0.1472, 0, 0.1643], ["Li", "4i", 0.182, 0, 0.5615], ["Sn", "4i", 0.4437, 0, 0.3383], ["As", "4i", 0.1231, 0, 0.8013], ["As", "4i", 0.3716, 0, 0.5601]]}}, "notes_on_the_results": {"notes": ["With a gap as narrow as this crystal's, r²SCAN+rVV10 can put the wrong valley lowest, as it does in Ge.", "Through its 4 As, Li shares edges with 2 Li and 2 Sn, and corners with 2 Li (Li–As–Li 114°) and 4 Sn. Through its 4 As, Sn shares edges with 2 Li and 1 Sn, and corners with 4 Li and 2 Sn (Sn–As–Sn 106°). That count leaves out Cs.", "The formation energy is relative to bcc Cs, bcc Li, grey Sn and grey As.", "The crystal lies 39 meV per atom above another structure of this formula, one from our own calculations in space group I-4m2. That structure has a formation energy of −0.603 eV per atom and 27.7 Å³ per atom, and is listed with 5 atoms in its primitive cell. On its own mesh of k-points, that structure's gap is 0.4 eV in r²SCAN+rVV10 (a full calculation, which looks between those k-points, may find it up to 1 eV narrower, or closed).", "The relaxed crystal is itself among the listed phases, one from Alexandria.", "No moments survive from a start with parallel spins.", "The band gap is indirect, from the zone-boundary point k = (1, 0, −0.5) to Γ. The least direct gap lies at Γ. Here k is in the reciprocal axes of the conventional cell.", "In r²SCAN+rVV10, a gap as narrow as this crystal's is often half the real one, or less."], "on_the_method": {"known_error": "On compounds with a large volume per atom in our tests, it missed measured formation enthalpies by 0.06 eV per atom and volumes by 1.7% on average. Its competing phases and elements may have used any of our builds. Put on one zero, their energies agreed within 0.13 meV per atom in nine of ten, but about one magnetic run in fifty ended in another state."}}, "run_times": {"relaxation_and_ground_state": ["The learned potential PET-MAD, first guess at the structure, which DFT may not use (10 atoms): 13 s on 4 vCPUs (AMD EPYC).", "r²SCAN+rVV10 single point, 4 runs (10 atoms): from 9 s (48 k-points, light settings) to 18 s (48 k-points, spin-polarised, light settings) on 4 vCPUs (Intel Xeon), summing to 53 s.", "r²SCAN+rVV10 single point (10 atoms, 144 k-points): 4 s on 16 vCPUs (AMD EPYC).", "r²SCAN+rVV10 relaxation (10 atoms, 60 k-points, 6 steps): 6 s on 16 vCPUs (AMD EPYC).", "r²SCAN+rVV10 single point with band energies, 2 runs (10 atoms, 96 k-points): 7 s (bands at 140 k-points) and 11 s (bands at 21 k-points) on 16 vCPUs.", "r²SCAN+rVV10+SOC single point with band energies (10 atoms, 48 k-points, bands at 9 k-points): 6 s on 16 vCPUs (AMD EPYC).", "Together these used 13 vCPU-minutes."]}}